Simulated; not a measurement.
{"formula": "CaTiSiO5", "space_group": "C2/c", "property": "point defect", "of": {"defect": "Nb on Ti's site"}, "method": {"name": "HSE06 supercell at one k-point, with the atoms held where r²SCAN left them after a search in PBEsol, and corrected for its size", "program": "VASP 6.6.1, with our DFT code for the band gap and the permittivities, and pydefect 0.10.1 for the correction"}, "notes": ["Charges from +1 to −1 were calculated, in a supercell of 80 atoms whose images lie 9.9 Å apart. There, at one mean-value k-point, away from Γ, VASP relaxed ten defect structures with PBEsol, and then, with r²SCAN, the best at each charge that the defect held. A relaxation stops, often at its first step in the second functional, once it is predicted to gain under 4 meV more in the first or 8 meV in the second, and that gain is counted. One that runs out of steps may have up to 50 meV left. The size correction (after Kumagai and Oba) uses a static permittivity of 13 to 191 by axis.", "Only the nearest neighbours are listed, so longer bonds may be left out.", "In such a compound of Ti, HSE06's gap may be too wide as well as too narrow, and the levels' depths err with it.", "The remaining notes are on the crystal's structure and ground state.", "A measured crystal that otherwise matches it is reported with a distortion to a lower symmetry, which the calculated one lacks.", "In a wide-gap oxide of Ti, V, Nb, Ta, Mo or W, the gap in r²SCAN is typically 0 to 15% below the measured edge of absorption, by our tests."], "caution": "Some of these results are doubtful; see the notes after them.", "values": {"host_band_gap_eV": 4.69, "stable_charges": [1, 0], "further_charges_may_be_stable": true, "transition_levels": [{"charges": "+1/0", "above_valence_band_eV": 4.03, "below_conduction_band_eV": 0.66}]}, "structure": {"cell": {"a": 6.574, "b": 8.697, "c": 7.038, "beta": 113.81}, "sites": [["Ca", "4e", 0, 0.3296, 0.25], ["Ti", "4a", 0, 0, 0], ["Si", "4e", 0, 0.681, 0.25], ["O", "4e", 0, 0.0702, 0.25], ["O", "8f", 0.1013, 0.2125, 0.6169], ["O", "8f", 0.1853, 0.4352, 0.9102]], "relaxed_in": "r²SCAN", "starting_structure": "a calculated one from the Materials Project"}, "ground_state": {"method": "r²SCAN", "program": "our DFT code", "energy_above_hull_meV_per_atom": 0, "magnetic_order": "none"}, "notes_on_the_results": {"notes": ["VASP then ran HSE06 on three of the defect's structures and on the perfect cell, with the atoms held. Those are the states that were stable in r²SCAN or might become so, with any other spin that lay lowest in PBEsol but that neither of the two could hold, and the hybrid hasn't tested any other charge. The valence-band top is the perfect cell's highest level, moved by r²SCAN's step from its k-point to the true top, and the gap of 4.7 eV is HSE06's by our DFT code.", "As the Fermi level rises through the gap, the defect's charge goes from +1 to 0. (+1/0) lies 4.03 eV above the valence-band top and 0.66 eV below the conduction-band bottom. No negative state was found to be stable in the gap (but no starting structure put a second electron into the first one's distortion).", "Counting from the valence-band top, the study from r²SCAN's energies, in the same gap, has (+1/0) at 3.79 eV. That study's energy at a charge of 0 isn't plain r²SCAN's, whose self-interaction tends to spread a carrier. The trapped electron's energy is taken from its orbital, as calculated in the same structure without that carrier.", "At a charge of +1, it has 6 O at 1.90 to 2.05 Å, where Ti had 6 O at 1.86 to 2.02 Å. At a charge of 0, with one unpaired electron and 88% of the atoms' spin on one Nb, it has 6 O at 1.93 to 2.13 Å, where Ti had 6 O at 1.86 to 2.02 Å.", "With self-interaction taken out, the study in r²SCAN traps an electron 0.89 eV from the conduction-band bottom, at a charge of 0. Methods can differ by half an eV or more on such a carrier, even on one structure.", "Where Nb has a partly filled d or f shell, its levels are less sure, since its structures and spins come from semilocal functionals, and a hybrid too can misplace such a shell. At a charge of −1 the extra electrons spread widely from each of the search's usual starting structures that settled in PBEsol, whose conduction band lies too low. A DX centre isn't ruled out."], "on_the_method": {"known_error": "Twenty donors' levels were 0.13 eV from measured ones on average, but the eight deeper than 0.1 eV were 0.3 off and the worst 1.2."}}, "run_times": {"this_property": ["Our DFT code, r²SCAN single point (16 atoms, 48 k-points): 8 s on 4 vCPUs (AMD EPYC).", "Our DFT code, HSE06 single point with band energies (16 atoms, 30 k-points, bands at 5 k-points): 61 s on 16 vCPUs (AMD EPYC).", "Our DFT code, r²SCAN single point with band energies (16 atoms, 120 k-points, bands at 4 k-points): 12 s on 4 vCPUs (AMD EPYC).", "Our DFT code, r²SCAN DFPT Γ-point phonons, permittivity and Born charges with their ground state (16 atoms, 48 k-points, further k-points of its own for the field's response): 27 s on 16 vCPUs (AMD EPYC).", "Our DFT code, r²SCAN DFPT Γ-point phonons with their ground state (16 atoms, 245 k-points): 56 s on 16 vCPUs (AMD EPYC).", "pydefect, finite-size charge corrections, 17 runs: 3 to 5 s each on 4 vCPUs (AMD EPYC), summing to 69 s.", "Its runs, timed or not, include those on the perfect crystal, and the semilocal search for the defect's structures."]}}